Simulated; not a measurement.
{"fragment": "NO", "formula": "NO", "covered_by": "C6H6*, 3 in the cell, or 1.7 a nm²", "abbreviations": {"C6H6": "benzene, C6H6"}, "face": "Mo(110)", "about": "Part of a network of reactions for the thermal atomic layer deposition of Mo on itself. The slab was cut from the crystal at rev-vdW-DF2's lattice (a = 3.149 Å), and is 6.7 Å thick, with its lowest 50% of atoms held. In rev-vdW-DF2's tests of this slab with Cl, CO and an adatom, a finer k-mesh than the energies' moved an energy of adsorption by up to 0.03 eV (1.5%), a wider cell (where the site was the same) by 0.02 eV (0.8%), and more held layers by 0.02 eV (0.9%), where the percentages are of those energies' mean size. ", "method": "Plane-wave PAW DFT in our DFT code. rev-vdW-DF2 made the structures and vibrations, from starts that learned potentials proposed, and r²SCAN+rVV10, optB88-vdW and RPBE are single points on those structures. optB88-vdW is close kin to rev-vdW-DF2, so their agreement shows little. RPBE has no dispersion, so it binds large fragments too weakly, to the slab and to each other. A star marks what is adsorbed. Energies are electronic, with no zero-point energy unless they say so. PET-MAD ran with D3 dispersion. The slab is Mo100, with its lowest 50 atoms held, in a cell of 1.75 nm² by 22.5 Å, with a dipole correction. Its k-mesh is 2×2 shifted for structures and 3×3 for energies, which are extrapolated from a Gaussian smearing of 0.2 eV. Each energy had a search for lower electronic states. rev-vdW-DF2's also tested for a magnet, and the other methods have spin only where it found one. In a bond or a structure the slab's atoms are marked (s) and the layer's (l), and z is from the slab's highest atom under the layer alone. Atoms count as bonded within 1.22 times the sum of their covalent radii plus 0.1 Å, and hollows of different stacking aren't told apart. Wavenumbers are with the slab held still, so by the reduced mass the stretch of a bond to one of its atoms is too low, by up to about half where that atom is much the lighter. The layer is held still too, so the stretch of a heavy atom's bond to one of its light atoms can be several times too low. The layer's copies are spectators, and whatever the equation names is added to them. Every structure has that same count, which stay whole on the slab but are arranged anew, and its energy is taken against the layer alone, as its own search arranged it, which needn't be the lowest way. What is added can squeeze the spectators into the rest of a small cell, which can cost more than on a wide face at this coverage. Only a metal atom that is added, bare or in a complex, may bond to spectators, and not if one of its ligands is their like. Any other bond to one counts as another species, and so as another step. Whether such a layer would form, or last at a process's temperature, isn't tested here.", "the_layer_alone_in_rev-vdW-DF2": {"copies_by_their_bonds": {"C to 1 Mo (×3); C to 2 Mo (×2); C to 3 Mo": 3}}, "known_errors": ["Against 9 binding energies of H, O and small molecules on Ru, Rh and Ir, derived from measurements, the mean absolute error was 0.33 eV (29% of the mean size) in rev-vdW-DF2, 0.49 (43%) in r²SCAN+rVV10, 0.33 (29%) in optB88-vdW and 0.29 (25%) in RPBE. In rev-vdW-DF2, all of them were too strong. RPBE's error is mostly that of NH₃ and two alkanes, which it binds too weakly or not at all. In rev-vdW-DF2, 7 differences between them of over 0.2 eV (0.61 on average) were 25% off, and 100% had the right sign. So rev-vdW-DF2 missed our pass mark (0.2 eV and 25%, with differences under 50% off and 85% right in sign). Trends between faces are barely tested. No measured case had a halogen, a precursor or a large ligand, or was on Mo or a compound.", "That check is of clean faces. Among spectators only two values were checked, water's binding among O on Ru and CO's barrier to burning among O on Rh (with 0.44 of a layer, against the measured 0.5), and the mean absolute error was 0.18 eV (20% of the mean size) in rev-vdW-DF2, 0.33 (37%) in r²SCAN+rVV10, 0.18 (21%) in optB88-vdW and 0.27 (30%) in RPBE. These are too few for a pass.", "A lower arrangement may exist. A fragment that is no step's reactant has seldom had such a start.", "Of 161 random states and tops on covered faces, a search twice as long from another seed found one lower by over 0.1 eV for 29 (18%), by 1.12 eV at most, and only a higher one for 25. It found one for 1 of the 2 that had none.", "In 14 random cases with no spin in the narrower cells, VASP's r²SCAN+rVV10 gave the saddles' heights over their two ends within 0.008 eV of this program's on average (1.0% of their mean size), and 0.04 eV at worst."], "search": "The learned potential PET-MAD relaxed 73 starts, and then 32 changes to the lowest. Some were set aside, as it broke up (9 starts); it bonded to a spectator (6 starts). Another learned potential relaxed the lowest again. DFT relaxed 4 of the proposed structures.", "reaction": "NO(g) → NO*", "its_energy_eV": {"covered": {"rev-vdW-DF2": -3.97, "r²SCAN+rVV10": -4.13, "optB88-vdW": -3.94, "RPBE": -3.03, "range": "1.10 eV, 29% of their mean size (0.19 eV without RPBE)", "signs": "agree"}, "clean": {"rev-vdW-DF2": -3.82, "r²SCAN+rVV10": -3.96, "optB88-vdW": -3.8, "RPBE": -2.97}}, "rise_from_the_clean_face_eV": {"rev-vdW-DF2": -0.14, "r²SCAN+rVV10": -0.17, "optB88-vdW": -0.14, "RPBE": -0.07, "range": "0.10 eV, 77% of their mean size (0.03 eV without RPBE)", "signs": "agree"}, "in_rev-vdW-DF2": {"bonded": "N to 3 Mo; O to 2 Mo", "bonded_on_the_clean_face": "N to 3 Mo; O to 2 Mo", "bonds_to_the_slab_Å": {"N1–Mo(s)": [1.99, 2.18, 2.19], "O2–Mo(s)": [2.07, 2.27]}, "own_bonds_Å": {"N1–O2": 1.47}, "bader_charge_e": -1.46, "bader_charges_e": {"N1": -0.75, "O2": -0.71}, "work_function_eV": {"the_layer_alone": 3.73, "with_it": 3.81}, "wavenumbers_cm-1": "196 275 344 384 521 663", "to_the_nearest_spectators_Å": ["O2–H(l) 2.37", "N1–H(l) 2.90", "O2–H(l) 3.58"], "structure_Å": "N1 0.00 0.00 1.10; O2 1.41 -0.03 1.53; Mo(s) -0.49 -1.45 -0.17; Mo(s) -1.39 1.22 -0.05; Mo(s) 1.34 1.23 -0.11; Mo(s) 2.32 -1.36 -0.07; H(l) 3.23 1.14 2.51; H(l) -1.48 -2.06 2.52; H(l) 2.91 -3.10 2.61"}, "notes": ["Some of the clean face's values are from a cell of another width."], "run_times": ["a search for a fragment's layers with the learned potential PET-MAD (172 atoms): 2,164 s on 16 vCPUs (Intel Xeon).", "anneals by molecular dynamics, and relaxations with a learned potential, and not DFT (136 atoms): 90 s on one shared H100.", "relaxations with a learned potential, and not DFT, 2 runs (136 to 138 atoms): 2 s each on one shared H100.", "rev-vdW-DF2 relaxation of a slab in our DFT code, 8 runs (136 to 138 atoms): 151 to 452 s each on 16 vCPUs (AMD EPYC).", "rev-vdW-DF2 single point on a slab in our DFT code, with a search for lower electronic states, 4 runs (136 to 138 atoms): 117 to 1,660 s each on 16 vCPUs (AMD EPYC, Intel Xeon).", "a search for a fragment's poses with the learned potential PET-MAD (102 atoms): 141 s on 16 vCPUs (AMD EPYC).", "a search for a fragment's poses among spectators with the learned potential PET-MAD (138 atoms): 584 s on 16 vCPUs (Intel Xeon).", "r²SCAN+rVV10 single point on a slab in our DFT code, with a search for lower electronic states, 2 runs (136 to 138 atoms): 258 to 476 s each on 16 vCPUs (AMD EPYC, Intel Xeon).", "optB88-vdW single point on a slab in our DFT code, with a search for lower electronic states, 2 runs (136 to 138 atoms): 204 to 295 s each on 16 vCPUs (Intel Xeon).", "RPBE single point on a slab in our DFT code, with a search for lower electronic states, 2 runs (136 to 138 atoms): 91 to 250 s each on 16 vCPUs (AMD EPYC, Intel Xeon).", "rev-vdW-DF2 force constants of an adsorbate by finite differences in our DFT code (138 atoms): 1,408 s on 16 vCPUs (Intel Xeon)."]}